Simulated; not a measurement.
{"formula": "SrSnF6", "space_group": "Fm-3m", "property": "spin–orbit splittings at the band edges", "method": {"name": "r²SCAN with spin–orbit coupling", "program": "dft", "known_error": "In our tests on 11 semiconductors with no atom heavier than tellurium, r²SCAN's split-off energies were typically 5% under the measured ones (in Carrier and Wei, arXiv:cond-mat/0403409), while its gaps are usually too narrow, and its spin splittings have had only one test against measurement (Sakano et al., arXiv:1205.3005)."}, "notes": ["The bands, and so the gap, were made self-consistent with spin–orbit coupling, with no atom moved.", "The crystal has an inversion, which with time reversal keeps every level twofold, so no band's spins are split.", "The remaining notes are on the crystal's structure and ground state.", "The gap of a halide in r²SCAN is typically 25 to 35% too narrow, by our tests."], "caution": "The crystal's structure or ground state is in some doubt; see the notes after the results.", "values": {"r²SCAN_gap_without_the_coupling_eV": 6.7, "r²SCAN_gap_with_the_coupling_eV": 6.7, "valence_top_at": "Γ", "conduction_bottom_at": "Γ", "valence_split_off_energy_eV": 0.032, "valence_spin_splitting_meV": 0, "valence_spin_splitting_coefficient_α_eV_Å": 0, "conduction_spin_splitting_meV": 0, "conduction_spin_splitting_coefficient_α_eV_Å": 0}, "structure": {"cell": {"a": 8.756}, "sites": [["Sr", "4a", 0, 0, 0], ["Sn", "4b", 0.5, 0.5, 0.5], ["F", "24e", 0.275, 0, 0]], "relaxed_in": "r²SCAN", "starting_structure": "a calculated one, made by putting other elements into a structure from the Materials Project or the Crystallography Open Database and relaxing it with the learned potential PET-OMat"}, "ground_state": {"method": "r²SCAN", "program": "dft", "energy_above_hull_meV_per_atom": 16, "magnetic_order": "none"}, "notes_on_the_results": {"notes": ["Without the coupling, the valence edge at Γ is a threefold level. With it, the edge there is fourfold, counting spins, and a twofold level lies 32 meV lower, which is the split-off energy.", "Without the coupling, the conduction edge isn't a threefold level that lies clear of the other bands, so it gets no split-off energy.", "The remaining notes are on the crystal's structure and ground state.", "The crystal lies 16 meV per atom above another structure of this formula, one from our own calculations in space group P4_2/m."]}, "run_times": {"this_property": ["r²SCAN+SOC single point with band energies (8 atoms, 4×4×4 k-mesh, with a search for the band edges over many further k-points): 6 s on 16 vCPUs (AMD EPYC)."]}}